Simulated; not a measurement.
{"formula": "LuNbO4", "space_group": "C2/c", "property": "surface energy and band edges", "of": {"face": "(1 1 -1)", "termination": "O, with Lu at 0.21 Å beneath it as cut"}, "method": {"name": "r²SCAN on a slab, with HSE06 for the band edges that are marked so", "program": "dft", "known_error": "In our tests on ten faces, ionisation energies were on average 0.4 eV off in HSE06 and 0.8 in r²SCAN, and up to 1.1 and 1.7 too low (MgO), and seven faces' affinities 0.3 and 0.4 eV off on average, and up to 0.9 and 1.2; the surface energy is untested."}, "notes": ["The cut breaks 19.3 Lu–O (2.27 to 2.33 Å) and 6.4 Nb–O (2.45 Å) bonds per nm², for the two new faces together.", "The slab is bare and stoichiometric. A learned potential (PET-OMat) chose its cut and starting positions, from which r²SCAN relaxed it, with its middle held. A reconstruction may have been missed.", "The remaining notes are on the crystal's structure and ground state.", "In a wide-gap oxide of Ti, V, Nb, Ta, Mo or W, the gap in r²SCAN is typically 0 to 15% below the measured edge of absorption, by our tests."], "caution": "Some of these results are doubtful; see the notes after them.", "values": {"surface_energy_J_per_m2": 1.31, "ionisation_energy_eV": 6.05, "electron_affinity_eV": 1.96, "ionisation_energy_hse06_eV": 6.77, "electron_affinity_hse06_eV": 1.54, "gap_at_face_eV": 4.09, "tensile_surface_stress_averaged_over_directions_N_per_m": 1.6, "outer_atoms_move_out_from_slab_middle_A": {"O": 0.05}}, "structure": {"cell": {"a": 7.015, "b": 10.833, "c": 5.054, "beta": 132.18}, "sites": [["Lu", "4e", 0, 0.1282, 0.25], ["Nb", "4e", 0, 0.6098, 0.25], ["O", "8f", 0.1652, 0.2881, 0.6631], ["O", "8f", 0.2498, 0.0324, 0.7931]], "relaxed_in": "r²SCAN", "starting_structure": "a calculated one from the Materials Project", "slab": {"atoms": 60, "thickness_A": 22.9, "surface_cell": {"a": 5.21, "b": 6.45, "gamma": 112.2}}}, "ground_state": {"method": "r²SCAN", "program": "dft", "energy_above_hull_meV_per_atom": 0, "magnetic_order": "none"}, "notes_on_the_results": {"notes": ["The surface stress isn't converged with thickness: a thinner slab gives 2.2 N/m."]}, "run_times": {"this_property": ["The learned potential PET-OMat, first guess at the structure, which DFT may not use (12 atoms): 12 s on 4 vCPUs (Intel Xeon).", "The learned potential PET-OMat, screening and relaxations of candidate slabs, 3 runs (at most 128 atoms): from 63 s (1 face) to 5.8 min (14 faces) on 16 vCPUs (Intel Xeon), summing to 8.3 min.", "r²SCAN relaxation in a fixed cell, 6 runs (cell with vacuum): from 27 s (24 atoms, 16 k-points, 5 steps) to 2.9 min (60 atoms, 12 k-points, 9 steps) on 16 vCPUs (AMD EPYC), summing to 10 min.", "r²SCAN single point, 8 runs: from 5 s (12 atoms, 80 k-points) to 52 s (36 atoms, 16 k-points, cell with vacuum) on 4 vCPUs, summing to 2.3 min.", "r²SCAN single point, 4 runs (16 k-points, cell with vacuum): from 18 s (36 atoms) to 39 s (60 atoms) on 16 vCPUs (AMD EPYC), summing to 1.9 min.", "r²SCAN single point with band energies, 3 runs (16 k-points, cell with vacuum): from 27 s (36 atoms, bands at 38 k-points) to 1.7 min (60 atoms, bands at 29 k-points) on 16 vCPUs (AMD EPYC), summing to 3.6 min.", "r²SCAN single point with band energies, 2 runs (12 atoms, bands at 1 k-point): 4 s (45 k-points) and 5 s (48 k-points) on 4 vCPUs (AMD EPYC).", "HSE06 single point with band energies (12 atoms, 45 k-points, bands at 6 k-points): 61 s on 16 vCPUs (Intel Xeon).", "HSE06 single point, 3 runs (cell with vacuum): from 2.4 min (24 atoms, 9 k-points) to 3.7 min (36 atoms, 6 k-points) on 16 vCPUs (AMD EPYC), summing to 9.7 min.", "Together these used 9.4 vCPU-hours.", "These runs were for 3 cuts of its faces together."]}}